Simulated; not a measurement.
{"formula": "BaMn2AsP", "space_group": "I4mm", "property": "band gap and magnetic moments under pressure", "method": {"name": "r²SCAN, from cells of slightly less and more volume with the shape and atoms relaxed, at 0 K", "program": "dft", "known_error": "In our tests of r²SCAN on nine mostly stiff crystals without moments, the gap's dE/d ln V was on average 1.0 eV from the measured one and its dE/dP 7 meV per GPa, though a soft crystal's error per GPa can be many times that, and those tests say nothing of a magnet's slopes."}, "notes": ["The remaining notes are on the crystal's structure and ground state.", "r²SCAN can choose the wrong magnetic order, or give one to a crystal that really has none."], "caution": "The crystal's structure or ground state is in some doubt; see the notes after the results.", "values": {"gap_slope_with_pressure_meV_per_GPa": -48.8, "gap_slope_with_log_volume_eV": 2.55, "least_direct_gap_slope_with_log_volume_eV": 1.88, "log_moment_slope_with_log_volume": 0.38, "hydrostatic_bulk_modulus_GPa": 52.2}, "structure": {"cell": {"a": 4.098, "c": 13.288}, "sites": [["Ba", "2a", 0, 0, 0], ["Mn", "4b", 0, 0.5, 0.2435], ["As", "2a", 0, 0, 0.3562], ["P", "2a", 0, 0, 0.6424]], "relaxed_in": "r²SCAN", "starting_structure": "a calculated one from the Open Quantum Materials Database"}, "ground_state": {"method": "r²SCAN", "program": "dft", "energy_above_hull_meV_per_atom": 3, "band_gap_eV": 0.53, "magnetic_order": "antiferromagnetic"}, "notes_on_the_results": {"notes": ["With 2% less and more volume (steps of 0.02 in ln V), and the shape and atoms relaxed, in the same magnetic order, the pressure changes by +1.09 and −1.00 GPa, which is a bulk modulus of 52.2 GPa. Each 1% of volume changes a by 0.31% and c by 0.38%.", "The r²SCAN gap changes by −52 meV when squeezed and by +50 meV when stretched, so dE/d ln V is 2.55 eV and dE/dP is −48.8 meV per GPa.", "The least direct gap changes by −38 meV when squeezed and by +37 meV when stretched, so its dE/d ln V is 1.88 eV and its dE/dP is −35.9 meV per GPa.", "The integral of the spin density's size, which is 1.73 μB per atom, changes by −0.77% when squeezed and by +0.73% when stretched, so d ln m/d ln V is 0.38.", "The remaining notes are on the crystal's structure and ground state.", "Without a U, the gap in r²SCAN of a compound with moments on an open d shell can be several times too narrow."]}, "run_times": {"this_property": ["r²SCAN relaxation in a fixed cell, 5 runs (5 atoms, 400 k-points, spin-polarised): from 10 s (1 step) to 18 s (3 steps) on 16 vCPUs (AMD EPYC), summing to 65 s.", "r²SCAN single point with band energies, 3 runs (5 atoms, 400 k-points, bands at 64 k-points, spin-polarised): 24 to 26 s each on 4 vCPUs (AMD EPYC), summing to 75 s.", "Together these used 22 vCPU-minutes."]}}